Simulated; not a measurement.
{"formula": "SnVF4", "space_group": "C2/c", "property": "magnetic ordering temperature, exchange couplings and magnons", "method": {"name": "r²SCAN+U (U = 1 eV on V) fit to collinear orders' energies, with a classical Monte Carlo", "program": "The DFT code and UppASD 6.0.2", "known_error": "On oxides and fluorides with a U it was mostly too low, and came within a quarter of the measured ordering temperature for 7 of 9 in our first test but only 1 of 11 in a second, where it gave 0.1 to 2 times the measured one, and it was far too high for a ferromagnetic iodide."}, "notes": ["These values belong to the calculated collinear order, which may well not be the real one, and another order would have others.", "The couplings are from the energies of collinear orders, with the relaxed crystal held. 16 runs were made, in cells of up to 24 atoms. The k-meshes have 30 to 60 points.", "The model leaves out anisotropy, which can hold a collinear order against a small gain.", "The Curie–Weiss temperature is much rougher than an ordering temperature, and can have the wrong sign where couplings compete.", "A coupling's neighbours are the number of such pairs that an atom of its first site has, on average.", "With the same couplings, quantum spins S would have mean-field and Curie–Weiss temperatures (S + 1)/S times as large as these classical ones.", "With a U the couplings and magnons may still be too strong. Classical spins order too low, which can hide that in the temperature.", "The values leave out spin–orbit coupling.", "The remaining notes are on the crystal's structure and ground state.", "In our tests on five chlorides and bromides, the gap in r²SCAN with a U was up to 1.5 eV too narrow. We have tested no fluoride, whose gap may be several eV too narrow.", "r²SCAN+U can choose the wrong magnetic order, or give one to a crystal that really has none."], "caution": "Some of these results are doubtful; see the notes after them.", "structure": {"cell": {"a": 7.306, "b": 11.229, "c": 5.229, "beta": 125.08}, "sites": [["Sn", "4e", 0, 0.1496, 0.25], ["V", "4e", 0, 0.5784, 0.25], ["F", "8f", 0.1511, 0.2871, 0.6437], ["F", "8f", 0.1977, 0.451, 0.2267]], "relaxed_in": "r²SCAN+U (U = 1 eV on V)", "starting_structure": "a calculated one from the Alexandria database"}, "values": {"neel_temperature_K": null, "mean_field_temperature_K": null, "curie_weiss_temperature_K": -45, "model_keeps_the_order": false, "magnon_bandwidth_meV": null, "mean_spins_with_what_they_induce_μB": {"V": 3.0}, "chief_couplings": [{"pair": "V–V", "distance_Å": 3.15, "neighbours": 2, "spins": "opposed", "J_meV": -6.05}, {"pair": "V–V", "distance_Å": 4.9, "neighbours": 2, "spins": "opposed", "J_meV": 0.1}, {"pair": "V–V", "distance_Å": 5.23, "neighbours": 2, "spins": "parallel", "J_meV": 0.07}, {"pair": "V–V", "distance_Å": 6.78, "neighbours": 2, "spins": "opposed", "J_meV": 0.05}]}, "ground_state": {"method": "r²SCAN+U", "program": "dft", "energy_above_hull_meV_per_atom": 106, "magnetic_order": "antiferromagnetic"}, "notes_on_the_results": {"notes": ["They are fitted to E = −Σ J e·e over pairs of unit vectors, so a positive J favours parallel spins. There are 7 couplings, out to 6.8 Å, which take in those of longer bonds. Of the couplings, 3 are too small to tell from none, and taken as none. The fit misses the energies by 0.05 meV per spin, where those energies span 12 meV per spin.", "All of one atom's couplings add up to: V +11.9 meV. In such a sum each counts as positive where it favours this order. In the model, parallel spins lie 12 meV per spin above this order, with the structure held.", "Cooled in UppASD, the model ends in another collinear order, 0.31 meV per spin below this order. That gain is 5.0% of the cooled state's energy. In that state the V–V pairs at 4.90 Å that are opposed in this order have a mean cosine of +1.00, and the V–V pairs at 6.78 Å that are opposed in this order have a mean cosine of +1.00.", "In a classical Monte Carlo (UppASD) the cooled state orders at 11 K, against 49 K in mean field. Since that state isn't the collinear order that was calculated, neither of its temperatures is given as a value."]}, "run_times": {"this_property": ["r²SCAN+U single point, 5 runs (spin-polarised): from 14 s (12 atoms, 60 k-points) to 42 s (24 atoms, 30 k-points) on 4 vCPUs (AMD EPYC), summing to 2.0 min.", "r²SCAN+U single point, 11 runs (24 atoms, spin-polarised): from 8 s (30 k-points) to 16 s (32 k-points) on 16 vCPUs, summing to 2.2 min.", "UppASD, classical Heisenberg Monte Carlo temperature scan with the model's ground state (2 spins and 8 couplings per cell, supercells of some thousands of spins): 29 s on 16 vCPUs (Intel Xeon).", "Together these used 51 vCPU-minutes."]}}